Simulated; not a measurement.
{"formula": "Y2AgAu", "space_group": "P4/mmm", "property": "Mössbauer parameters", "of": {"nucleus": "197Au"}, "method": {"name": "r²SCAN", "program": "dft", "known_error": "Those of linear gold(I) were 11 to 38% too small, and those of square-planar gold(III) up to 1.9 mm/s off, most of all where the measured one is near zero."}, "notes": ["Spin–orbit coupling is left out, which can move the gradients at and beside Au. In our tests it moved some heavy elements' by next to nothing, and Bi's in Bi₂Se₃ by over half.", "The line was fitted to shifts from −1.47 to +2.45 mm/s, so one outside that range may be further off."], "values": {"sites": {"Au": {"isomer_shift_mm_per_s": null, "quadrupole_splitting_mm_per_s": 0.58, "Vzz_1e21_V_per_m2": 5.48, "asymmetry": 0, "Vzz_axis": "along c"}}}, "structure": {"cell": {"a": 5.091, "c": 3.603}, "sites": [["Y", "2e", 0, 0.5, 0.5], ["Ag", "1a", 0, 0, 0], ["Au", "1c", 0.5, 0.5, 0]], "relaxed_in": "r²SCAN", "starting_structure": "a calculated one from the Alexandria database"}, "ground_state": {"method": "r²SCAN", "program": "dft", "energy_above_hull_meV_per_atom": 12, "magnetic_order": "none"}, "notes_on_the_results": {"notes": ["The parameters are for atoms at rest. Velocities are for the γ ray of 77.3 keV. The splitting has the sign of eQVzz, for the ground level's tabulated quadrupole moment Q of +547 mb (Stone, IAEA, INDC(NDS)-0833, 2021).", "At Au the isomer shift comes out as +5.87 mm/s.", "By Löwdin's projections in the DFT code, Au's d orbitals hold 9.59 electrons, and dxy + dx²−y² − (dxz + dyz)/2 − dz² is 0.00, with z along the axis of Vzz. These counts move charge from anions to cations, so they compare only between sites with like neighbours, and to about 0.03 electron. A positive imbalance makes Vzz more positive, but uneven p orbitals, which aren't counted, often outweigh it.", "The isomer shift is against a source in Pt, from the density at the nucleus by a straight line that is fitted to the measured shifts of 12 sites. It misses those by nearly a fifth of their range, so the shift isn't given as a value."]}, "run_times": {"this_property": ["r²SCAN single point with electric field gradients (4 atoms, 10,752 k-points): 1.8 min on 4 vCPUs (Intel Xeon).", "r²SCAN single point with electric field gradients on a coarser k-mesh as a check (4 atoms, 4,096 k-points): 41 s on 4 vCPUs (Intel Xeon).", "r²SCAN single point (4 atoms, 2,304 k-points): 31 s on 4 vCPUs (Intel Xeon).", "Together these used 12 vCPU-minutes."]}}